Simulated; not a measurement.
{"formula": "Ta2WSe6", "space_group": "C2/m", "property": "optical response and colour of a metal", "method": {"name": "r²SCAN+rVV10", "program": "dft", "known_error": "In our tests on 21 metals, its reflectance near 633 nm missed the measured one by 4 percentage points in the median, but by 19 to 28 in copper, TiN and AuAl₂, and in an earlier test by 38 in VN."}, "notes": ["The spectrum is that of independent particles, without local fields or spin–orbit coupling. The free electrons' damping isn't calculated, but taken as 0.1 eV. The transitions between bands are smeared by 0.1 eV, and their lifetimes, which would smooth peaks and dips, are left out.", "A reflectance is a flat surface's at normal incidence, and the colour is that of its mirror reflection in daylight. They and ε are means over polarisations. The film is free-standing and has that mean ε, and the sunlight is AM1.5G. The sphere is far smaller than the wavelength, and a value for a range is a mean over photon energy.", "Local fields would change ε most for light polarised perpendicular to its layers.", "The lowest plasmon is taken as the first energy at which ε₁ rises through zero with an ε₂ under 2, or under 5 if that zero is sharp. The strongest peak of energy loss can lie far higher. Over 8 eV ε₁ often grazes zero, so the plasmon can be many eV wide, and another zero could have counted. Its energy hasn't been tested against measurement."], "structure": {"cell": {"a": 16.442, "b": 3.444, "c": 7.513, "beta": 111.42}, "sites": [["Ta", "4i", 0.3527, 0, 0.7094], ["W", "2a", 0, 0, 0], ["Se", "4i", 0.1679, 0, 0.0628], ["Se", "4i", 0.1738, 0, 0.5669], ["Se", "4i", 0.4907, 0, 0.2499]], "relaxed_in": "r²SCAN+rVV10", "starting_structure": "a calculated one from the Alexandria database"}, "values": {"unscreened_plasma_energy_of_free_electrons_eV": 1.71, "least_unscreened_plasma_energy_over_polarisations_eV": 0.9, "polarisation_of_plasmon_and_onset": "in the direction in which the crystal conducts best", "lowest_plasmon_eV": 21.16, "interband_onset_eV": null, "reflectance_percent": {"450 nm": 35, "550 nm": 40, "633 nm": 35, "650 nm": 35}, "permittivity_at_633_nm": {"ε1": 12, "ε2": 8.0}, "interband_ε2": {"0.5 eV": 26, "0.75 eV": 11, "1 eV": 9.0, "1.25 eV": 5.7, "1.5 eV": 5.6, "2 eV": 8.6, "3 eV": 7.2, "5 eV": 9.7}, "colour_CIELAB": {"L*": 69, "a*": -5, "b*": 3, "C*": 6}, "sunlight_absorbed_by_an_opaque_piece_percent": 63, "daylight_through_a_10_nm_film_percent": 35, "width_of_hyperbolic_range_eV": 0.0, "absorption_of_a_small_sphere_in_water_um2_per_um3": {"400 to 700 nm": 12, "700 to 1350 nm": 5.6}, "mean_interband_ε2_from_800_to_2500_nm": 9.4}, "ground_state": {"method": "r²SCAN+rVV10", "program": "dft", "energy_above_hull_meV_per_atom": 61, "magnetic_order": "none"}, "notes_on_the_results": {"notes": ["The free electrons' plasma energy is 1.71 eV (2.5 along b, 1.3 nearly perpendicular to the ab plane and 0.9 at 6° from a). The plasmon is given for light polarised in the direction in which the crystal conducts best. That polarisation's ε₁ first rises through zero at 1.35 eV, but with an ε₂ of 7.4 that is too damped to count as a plasmon. The lowest zero that is sharp, or has little loss, is the plasmon at 21.16 eV.", "Up to 8 eV, the mean ε₂ of the transitions between bands has local peaks of 14 at 2.4 eV and 12 at 5.5 eV. For light polarised in the direction in which the crystal conducts best, the ε₂ of the transitions between bands is already over 1 at 0.3 eV, the lowest energy that is looked at, so no onset is given. A clear window, in which it stays under 1 just above the plasmon, is looked for only where the plasmon lies under 5 eV.", "At 633 nm, by axis, ε is 6.5 + 9.4i along b, 9.7 + 2.8i at 31° from a and 19 + 12i at 53° from c. Depending on the polarisation, the reflectance runs from 28 to 44%, a contrast of 16 points.", "Between 0.5 and 5 eV, a small sphere of it in water absorbs with its most prominent peak at 3.12 eV, where its cross-section for each volume is 21 μm² per μm³ and ε is −0.41 + 8.9i for the polarisation that absorbs most. By 5 eV that cross-section has risen further, to 28. The sphere's plasmon needs ε₁ near −3.5 and a small ε₂.", "From 5.84 eV to 8 eV, the highest that is looked at, ε₁ is negative for one polarisation and positive for another, and that is the widest of several such stretches. But to count as hyperbolic it has to be larger in size than ε₂ in both, and no such range is 0.05 eV wide. Within that stretch it comes nearest at 7.32 eV, where ε is −1.8 + 5.5i along b and 3.1 + 7.7i at 33° from a."]}, "run_times": {"this_property": ["r²SCAN+rVV10 single point with independent-particle optics (9 atoms, 405 k-points, 141 bands, k·p interpolation between the k-points): 60 s on 16 vCPUs (AMD EPYC)."]}}